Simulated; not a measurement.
{"formula": "Sc6PdIn2", "space_group": "P-62m", "property": "orbital make-up of the electronic states", "method": {"name": "r²SCAN, with Löwdin's projections of the states", "program": "our DFT code", "known_error": "In our tests on 61 crystals, our DFT code and VASP agreed within 0.05 eV on a centre and 1 point on a share nine times in ten, but another choice of orbitals often changes a share by 10 to 60% of itself, and typically moves a centre by 0.1 eV, or by 0.3 for an early metal's d and 0.7 for a metal's p."}, "notes": ["Our DFT code projects the states on free atoms' orbitals, made orthogonal by Löwdin's method, and our own script averages over energy, so counts and shares are approximate.", "A shell's centre is the mean energy of the middle 80% of its filled states, over all its element's atoms, and its marks are the means around their 10% and 90% points. Its count includes its share of the bonds, so a formally empty shell has one too.", "Energies are from the Fermi level, and states are counted down to −12 eV, or −17 for Sc 3d, In 5s and In 5p. A shell may have gaps between its marks, so its centre is a mean and needn't be a level. Weight in a distant band can pull a mark far out, and the centre too.", "Densities of states are of both spins, and are converged to about 5%, except beside narrow peaks and in dips. Those at the Fermi level are averaged over about 0.1 eV, so beside a steep edge they take in its tail.", "The rest of the states lies in shells that aren't named, such as most elements' outer s, or in no orbital, as between the atoms. Most metals' empty p shells aren't projected on, so their neighbours' counts and shares take in part of that weight.", "The d shell of Sc is wide enough to take in part of the neighbours' states, so its weight in the filled states and at the Fermi level can be too high.", "These states are calculated without spin–orbit coupling, which would split In 5p.", "The remaining notes are on the crystal's structure and ground state.", "r²SCAN can give a metal moments that are too large, or that the real one lacks, and can choose the wrong order."], "structure": {"cell": {"a": 8.201, "c": 3.52}, "sites": [["Sc", "3f", 0.3934, 0, 0], ["Sc", "3g", 0.7492, 0, 0.5], ["Pd", "1a", 0, 0, 0], ["In", "2d", "1/3", "2/3", 0.5]], "relaxed_in": "r²SCAN", "starting_structure": "a calculated one from the Alexandria database"}, "values": {"filled_shells": {"Sc 3d": {"electrons_per_atom": 1.8, "centre_eV": -1.3, "lower_mark_eV": -4.0, "upper_mark_eV": -0.2}, "Pd 4d": {"electrons_per_atom": 9.2, "centre_eV": -3.85, "lower_mark_eV": -4.2, "upper_mark_eV": -3.3}, "In 5s": {"electrons_per_atom": 1.3, "centre_eV": -5.76, "lower_mark_eV": -7.1, "upper_mark_eV": -2.9}, "In 5p": {"electrons_per_atom": 2.8, "centre_eV": -1.91, "lower_mark_eV": -4.3, "upper_mark_eV": -0.6}}, "states_at_the_fermi_level_per_eV_per_atom": 0.67, "mean_states_per_eV_per_atom_in_ranges_from_the_fermi_level": {"−1.5 to 0 eV": 0.82, "−0.3 to 0 eV": 0.68, "0 to 0.3 eV": 0.75, "0 to 1.5 eV": 1.1}, "shares_at_the_fermi_level_percent": {"Sc 3d": 79, "In 5p": 9, "Pd 4d": 1, "In 5s": 1, "the rest": 11}, "states_at_the_fermi_level_per_eV_per_atom_of_its_element": {"Sc 3d": 0.79, "Pd 4d": 0.084, "In 5s": 0.017, "In 5p": 0.26}}, "ground_state": {"method": "r²SCAN", "program": "our DFT code", "energy_above_hull_meV_per_atom": 20, "magnetic_order": "ferromagnetic"}, "notes_on_the_results": {"notes": ["Within 1.5 eV of the Fermi level the density of states, per eV and atom and averaged over about 0.1 eV, is highest (1.44) at +0.70 eV. Within 1.5 eV of the Fermi level it is lowest (0.51) at the lower end of that range."]}, "run_times": {"this_property": ["Our DFT code, r²SCAN single point with density of states (9 atoms, 250 k-points, 1,900-point k-mesh for the density of states, spin-polarised): 59 s on 16 vCPUs (AMD EPYC)."]}}